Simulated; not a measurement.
{"formula": "Na4Pm3ErS8", "space_group": "R-3m", "property": "effective masses", "method": {"name": "r²SCAN without spin–orbit coupling or phonons, as the bare bands' conductivity masses, averaged over each edge's carriers at 300 K", "program": "Our DFT code and BoltzTraP2 26.3.1", "known_error": "We have no test with 4f electrons in the core, and in our tests against HSE06 with spin–orbit coupling, r²SCAN's mean masses were 8% off for the electrons of 12 semiconductors and 13% off for the holes of nine, which were mostly too light."}, "notes": ["A carrier's mass is the harmonic mean over directions.", "The distance to the next band is the least at one k-point, among the states within 0.1 eV of the edge.", "Real 4f levels, which are left out, can lie within the gap, and then take the place of a band edge.", "Spin–orbit coupling splits a degenerate valence top, and can make the holes' density-of-states mass lighter.", "The calculated cell is nearly 4 copies of a smaller one. That folds the bands, so the next band can be the same one, brought from another wavevector.", "The remaining notes are on the crystal's structure and ground state.", "Pm and Er are calculated as trivalent, with their 4f electrons held in the core, so those moments and levels are left out. Their PAW files are pslibrary's, regenerated with an added f projector that was set by agreement with VASP.", "The gap in r²SCAN is usually too narrow, but the 4f levels that are left out, above all Pr's and Tb's, can really lie inside a wide gap, and make the real one narrower still."], "structure": {"cell": {"a": 8.105, "c": 19.905}, "sites": [["Na", "3a", 0, 0, 0], ["Na", "9e", 0.5, 0, 0], ["Pm", "9d", 0.5, 0, 0.5], ["Er", "3b", 0, 0, 0.5], ["S", "6c", 0, 0, 0.2451], ["S", "18h", 0.1624, 0.8376, 0.577]], "relaxed_in": "r²SCAN", "starting_structure": "a calculated one from the Alexandria database"}, "values": {"electron_mass_mₑ": 0.65, "electron_masses_by_direction_mₑ": {"in the ab plane": 0.58, "along c": 0.86}, "electron_density_of_states_mass_mₑ": 0.69, "effective_density_of_conduction_states_at_300_K_per_cm3": 1.4e+19, "distance_to_the_next_conduction_band_eV": 0.05, "hole_mass_mₑ": 1.3, "hole_masses_by_direction_mₑ": {"in the ab plane": 1.4, "along c": 1.3}, "hole_density_of_states_mass_mₑ": 3.2, "effective_density_of_valence_states_at_300_K_per_cm3": 1.4e+20, "distance_to_the_next_valence_band_eV": 0.0}, "ground_state": {"method": "r²SCAN", "program": "our DFT code", "energy_above_hull_meV_per_atom": 5, "magnetic_order_without_4f_moments": "none"}, "notes_on_the_results": {"notes": ["Two bands meet at the valence top, to within 5 meV."]}, "run_times": {"this_property": ["Our DFT code, r²SCAN single point with band energies (16 atoms, 3×3×3 k-mesh, bands at 19 k-points): 10 s on 4 vCPUs (AMD EPYC).", "Our DFT code, r²SCAN single point with band energies, 5 runs (16 atoms, 3×3×3 k-mesh): from 7 s (bands at 167 k-points) to 14 s (bands at 255 k-points) on 16 vCPUs, summing to 53 s.", "BoltzTraP2, band interpolation and Boltzmann transport (16 atoms, 8 bands, 538 irreducible k-points): 9 s on 4 vCPUs (Intel Xeon).", "Together these used 15 vCPU-minutes."]}}